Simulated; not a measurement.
{"formula": "CoNiP", "space_group": "Pnma", "property": "optical response and colour of a metal", "method": {"name": "r²SCAN", "program": "dft", "known_error": "In our tests on 21 metals, its reflectance near 633 nm missed the measured one by 4 percentage points in the median, but by 19 to 28 in copper, TiN and AuAl₂, and in an earlier test by 38 in VN."}, "notes": ["The spectrum is that of independent particles, without local fields or spin–orbit coupling. The free electrons' damping isn't calculated, but taken as 0.1 eV. The transitions between bands are smeared by 0.1 eV, and their lifetimes, which would smooth peaks and dips, are left out.", "A reflectance is a flat surface's at normal incidence, and the colour is that of its mirror reflection in daylight. They and ε are means over polarisations. The film is free-standing and has that mean ε, and the sunlight is AM1.5G. The sphere is far smaller than the wavelength, and a value for a range is a mean over photon energy.", "The lowest plasmon is taken as the first energy at which ε₁ rises through zero with an ε₂ under 2, or under 5 if that zero is sharp. The strongest peak of energy loss can lie far higher. Over 8 eV ε₁ often grazes zero, so the plasmon can be many eV wide, and another zero could have counted. Its energy hasn't been tested against measurement.", "The remaining notes are on the crystal's structure and ground state.", "r²SCAN puts the magnetic metals Cr, Fe and Co too low in energy beside many of their compounds, so one that has been made can seem unstable, most of all where that element is among its competing phases."], "structure": {"cell": {"a": 5.632, "b": 3.394, "c": 6.626}, "sites": [["Co", "4c", 0.0292, 0.25, 0.1582], ["Ni", "4c", 0.1356, 0.25, 0.5671], ["P", "4c", 0.2435, 0.25, 0.876]], "relaxed_in": "r²SCAN", "starting_structure": "a calculated one from the Alexandria database"}, "values": {"unscreened_plasma_energy_of_free_electrons_eV": 2.31, "least_unscreened_plasma_energy_over_polarisations_eV": 2.26, "polarisation_of_plasmon_and_onset": "none, as they are those of the mean ε", "lowest_plasmon_eV": 22.38, "interband_onset_eV": null, "reflectance_percent": {"450 nm": 47, "550 nm": 52, "633 nm": 54, "650 nm": 54}, "permittivity_at_633_nm": {"ε1": 2.4, "ε2": 22}, "interband_ε2": {"0.5 eV": 33, "0.75 eV": 32, "1 eV": 35, "1.25 eV": 34, "1.5 eV": 30, "2 eV": 22, "3 eV": 13, "5 eV": 7.4}, "colour_CIELAB": {"L*": 77, "a*": 2, "b*": 5, "C*": 5}, "sunlight_absorbed_by_an_opaque_piece_percent": 46, "daylight_through_a_10_nm_film_percent": 24, "width_of_hyperbolic_range_eV": 0.0, "absorption_of_a_small_sphere_in_water_um2_per_um3": {"400 to 700 nm": 15, "700 to 1350 nm": 4.1}, "mean_interband_ε2_from_800_to_2500_nm": 33}, "ground_state": {"method": "r²SCAN", "program": "dft", "energy_above_hull_meV_per_atom": 70, "magnetic_order": "none"}, "notes_on_the_results": {"notes": ["The free electrons' plasma energy is 2.31 eV (2.4 along a, 2.3 along b and 2.3 along c). The mean ε₁ first rises through zero at 0.38 eV, but with an ε₂ of 51 that is too damped to count as a plasmon. The lowest zero that is sharp, or has little loss, is the plasmon at 22.38 eV.", "Up to 8 eV, the mean ε₂ of the transitions between bands has a local peak of 8.5 at 7.3 eV. It is already over 1 at 0.3 eV, the lowest energy that is looked at, so no onset is given. A clear window, in which it stays under 1 just above the plasmon, is looked for only where the plasmon lies under 5 eV.", "At 633 nm, by axis, ε is 0.95 + 21i along a, −2.5 + 25i along b and 8.7 + 21i along c. Depending on the polarisation, it reflects 54% along a, 59% along b and 50% along c, a contrast of 9 points.", "The absorption of a small sphere of it in water has no strong, clear peak between 0.5 and 5 eV, but rises to 54 μm² per μm³ by 5 eV. The sphere's plasmon needs ε₁ near −3.5 and a small ε₂.", "From 2.46 eV to 3.38 eV, ε₁ is negative for one polarisation and positive for another, and that is the widest of several such stretches. But to count as hyperbolic it has to be larger in size than ε₂ in both, and no such range is 0.05 eV wide. Within that stretch it comes nearest at 3.25 eV, where ε is −1.0 + 9.7i along a, 0.87 + 12i along b and 1.2 + 11i along c.", "The remaining notes are on the crystal's structure and ground state.", "The crystal lies 70 meV per atom above another structure of this formula, one built by analogy with a form of FeCoP, in space group Pnma too but with its atoms arranged differently."]}, "run_times": {"this_property": ["r²SCAN single point with independent-particle optics (12 atoms, 480 k-points, 240-point k-mesh for the optics, 164 bands, k·p interpolation between the k-points): 3.7 min on 4 vCPUs (Intel Xeon)."]}}